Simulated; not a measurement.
{"formula": "Rb3FeS3", "space_group": "P2_1/c", "property": "refractive index and optical absorption", "method": {"name": "r²SCAN+rVV10 by independent particles, moved to HSE06's gap, without excitons, local fields, phonons or spin–orbit coupling", "program": "dft", "known_error": "We have no test on magnets, and in our tests on 54 other crystals with direct gaps over 1.2 eV, it missed the refractive index measured below the gap by 3% on average."}, "notes": ["In a magnet one shift for all transitions is crude, and those within an ion's own shell, which colour many such crystals, are missing.", "HSE06 can open a false gap in a magnetic chalcogenide, pnictide or intermetallic compound of V, Cr, Fe, Co or Ni that is really a metal, or make a real gap far too wide: in one of our tests three times the measured one.", "The onsets share the error of HSE06's gap. In our tests on 44 magnetic insulators of 3d metals, HSE06 missed the measured gap, mostly an edge of absorption, by 0.7 eV on average, and was usually too wide.", "The remaining notes are on the crystal's structure and ground state.", "Without a U, the gap in r²SCAN+rVV10 of a compound with moments on an open d shell can be several times too narrow.", "r²SCAN+rVV10 can choose the wrong magnetic order, or give one to a crystal that really has none."], "values": {"refractive_index_at_long_wavelengths": 1.99, "electronic_permittivity": 3.94, "refractive_index_at_589_nm": 2.11, "refractive_index_at_589_nm_by_polarisation": {"along b": 2.06, "nearly perpendicular to the bc plane": 2.08, "at 4° from c": 2.19}, "birefringence_at_long_wavelengths": 0.085, "birefringence_at_589_nm": 0.124, "abbe_number": 8.3, "onset_of_direct_absorption_at_1_per_μm_eV": 2.9, "onset_above_band_gap_eV": 0.02, "onset_of_direct_absorption_at_10_per_μm_eV": 3.14, "direct_absorption_at_589_nm_per_μm": 0, "efficiency_of_an_ideal_solar_cell_0.5_μm_thick_by_direct_absorption_percent": 5.7}, "structure": {"cell": {"a": 7.924, "b": 12.754, "c": 10.262, "beta": 127.07}, "sites": [["Rb", "4e", 0.1121, 0.1349, 0.4853], ["Rb", "4e", 0.1441, 0.0758, 0.8886], ["Rb", "4e", 0.3725, 0.6874, 0.578], ["Fe", "4e", 0.4379, 0.0557, 0.3491], ["S", "4e", 0.1509, 0.1602, 0.196], ["S", "4e", 0.3603, 0.6096, 0.883], ["S", "4e", 0.3815, 0.5531, 0.2553]], "relaxed_in": "r²SCAN+rVV10", "starting_structure": "a calculated one from the Materials Project"}, "ground_state": {"method": "r²SCAN+rVV10", "program": "dft", "energy_above_hull_meV_per_atom": 0, "magnetic_order": "antiferromagnetic"}, "notes_on_the_results": {"notes": ["Every transition is moved up by 1.22 eV, which makes the least direct gap 2.89 eV, as in HSE06. That is also its band gap.", "The transition across r²SCAN+rVV10's least direct gap is forbidden or nearly so: its Kane energy 2|p|²/m is under 0.01 eV. The first transition at that point whose mean Kane energy is 1 eV or more lies 2.26 eV higher.", "The polarisations' onsets lie close together: their spread, from where one reaches 1 per μm to where all do, is 0.04 eV.", "Up to 10 eV, the mean ε₂, smoothed, has peaks of 3.5 at 3.8 eV, 2.0 at 5.5 eV, 4.1 at 6.3 eV and 4.1 at 7.8 eV.", "Sunlight (AM1.5G) offers 2.5 mA/cm² above the band gap of 2.89 eV, of which a film 500 nm thick on a mirror, with no reflection at its front, absorbs 2.4. With only the radiative loss of a perfect absorber with that gap, a film's efficiency would be 5.7%."]}, "run_times": {"this_property": ["HSE06 single point with band energies (56 atoms, 4 k-points, bands at 3 k-points, spin-polarised): 4.6 min on 32 vCPUs (AMD EPYC).", "r²SCAN+rVV10 single point with independent-particle optics (56 atoms, 36 k-points, 329 empty bands, spin-polarised): 92 min on 32 vCPUs (AMD EPYC).", "r²SCAN+rVV10 single point with independent-particle optics (56 atoms, 36 k-points, 1 k-point for the optics, 143 empty bands, spin-polarised): 3.6 min on 16 vCPUs (AMD EPYC).", "Together these used 53 vCPU-hours."]}}